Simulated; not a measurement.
{"formula": "Mg2MnAu9", "space_group": "P4/mmm", "property": "relaxed structure and formation energy", "method": {"name": "r²SCAN", "program": "our DFT code", "known_error": "On magnetic metals in our tests, it missed measured formation enthalpies by 0.08 eV per atom and volumes by 2% on average. Its competing phases and elements may have used any of our builds. Put on one zero, their energies agreed within 0.13 meV per atom in nine of ten, but about one magnetic run in fifty ended in another state."}, "notes": ["A learned potential took the relaxation's first steps, and DFT finished it. No distortion of lower symmetry was looked for, except any that an order of spins or orbitals brings, so the crystal may be unstable against one.", "The values with spin–orbit coupling rest on a further run, with no atom moved and the spins started along c. All the others leave it out. In our tests on six compounds, our DFT code and VASP differed by 0.01 eV per atom on average in the coupling's effect on the formation energy.", "The hull is built from a list of measured and predicted phases of these elements, in the same method. Most of those were relaxed by a learned potential and then loosely by DFT, which in a few left the potential's cell as it was.", "In our tests the cohesive energies of 22 transition metals missed by 0.4 eV per atom on average, and a compound carries its elements' errors in proportion.", "The states at the Fermi level are averaged over about 0.1 eV.", "A label such as Au1 counts that element's sites, in the structure's order.", "The formation energy is relative to hcp Mg, antiferromagnetic δ-Mn (lower in r²SCAN than its usual form) and fcc Au.", "Our list of phases has no other structure of this formula, so none was compared.", "r²SCAN can give a metal moments that are too large, or that the real one lacks, and can choose the wrong order."], "structure": {"cell": {"a": 4.099, "c": 12.319}, "sites": [["Mg", "2g", 0, 0, 0.333], ["Mn", "1a", 0, 0, 0], ["Au", "1c", 0.5, 0.5, 0], ["Au", "2e", 0, 0.5, 0.5], ["Au", "2h", 0.5, 0.5, 0.3325], ["Au", "4i", 0, 0.5, 0.1651]], "relaxed_in": "r²SCAN", "before_relaxation": {"source": "a calculated one from the Alexandria database", "space_group": "P4/mmm", "cell": {"a": 4.148, "c": 12.357}, "sites": [["Mg", "2g", 0, 0, 0.332], ["Mn", "1a", 0, 0, 0], ["Au", "1c", 0.5, 0.5, 0], ["Au", "2e", 0, 0.5, 0.5], ["Au", "2h", 0.5, 0.5, 0.3318], ["Au", "4i", 0, 0.5, 0.1639]]}}, "values": {"formation_energy_eV_per_atom": -0.322, "energy_above_hull_meV_per_atom": 30, "cohesive_energy_eV_per_atom": 3.44, "band_gap_eV": 0.0, "states_at_fermi_level_per_eV_per_atom": 0.31, "unenhanced_sommerfeld_coefficient_mJ_per_K2_per_mol_of_atoms": 0.73, "density_g_per_cm3": 15.05, "volume_Å3_per_atom": 17.25, "magnetic_order": "antiferromagnetic", "kind_of_order_is_decided_in_this_method": true, "net_moment_μB_per_formula_unit": 0.0, "formation_energy_with_spin_orbit_eV_per_atom": -0.332, "band_gap_with_spin_orbit_eV": 0.0, "states_at_fermi_level_with_spin_orbit_per_eV_per_atom": 0.33, "dimensions_of_bonding": 3, "is_polar": false, "nearest_neighbours_Å": {"Au–Au": 2.89, "Mn–Au": 2.89, "Mg–Au": 2.9}, "neighbours": {"Mg": "12 Au (8 at 2.90 and 4 at 2.91 Å) [cuboctahedron]", "Mn": "12 Au (8 at 2.89 and 4 at 2.90 Å) [cuboctahedron]", "Au1": "8 Au at 2.89 Å and 4 Mn at 2.90 Å [cuboctahedron]", "Au2": "8 Au (4 at 2.90 and 4 at 2.91 Å) and 4 Mg at 2.90 Å [cuboctahedron]", "Au3": "4 Mg at 2.90 Å and 8 Au at 2.91 Å [cuboctahedron]", "Au4": "2 Mn at 2.89 Å, 8 Au (2 at 2.89, 4 at 2.90 and 2 at 2.91 Å) and 2 Mg at 2.91 Å [cuboctahedron]"}, "lowest_mixture_of_other_formulas": [{"formula": "Mg3Au10", "space_group": "P6_3/m", "share_of_atoms": 0.722, "formation_energy_eV_per_atom": -0.382, "structure_is_by_analogy": true}, {"formula": "MnAu2", "space_group": "I4/mmm", "share_of_atoms": 0.208, "formation_energy_eV_per_atom": -0.299, "structure_is_from": "the Materials Project"}, {"formula": "MnAu4", "space_group": "I4/m", "share_of_atoms": 0.069, "formation_energy_eV_per_atom": -0.199, "structure_is_from": "the Materials Project"}], "energy_above_that_mixture_meV_per_atom": 30}, "run_times": {"relaxation_and_ground_state": ["The learned potential PET-OMat, first guess at the structure, which DFT may not use (12 atoms): 10 s on 4 vCPUs (AMD EPYC).", "Our DFT code, r²SCAN single point, 2 runs (12 atoms, spin-polarised): 9 s (50 k-points) and 9 s (144 k-points, light settings) on 4 vCPUs (AMD EPYC).", "Our DFT code, r²SCAN single point, 7 runs (spin-polarised): from 9 s (24 atoms, 72 k-points, light settings) to 95 s (24 atoms, 216 k-points) on 16 vCPUs, summing to 3.4 min.", "Our DFT code, r²SCAN relaxation (12 atoms, 243 k-points, spin-polarised, 6 steps): 17 s on 16 vCPUs (AMD EPYC).", "Our DFT code, r²SCAN single point with band energies (24 atoms, 216 k-points, bands at 117 k-points, spin-polarised): 3.3 min on 16 vCPUs (Intel Xeon).", "Our DFT code, r²SCAN single point with density of states (24 atoms, 48 k-points, 384-point k-mesh for the density of states, spin-polarised): 98 s on 16 vCPUs (Intel Xeon).", "Our DFT code, r²SCAN+SOC single point with density of states (24 atoms, 48 k-points, 384-point k-mesh for the density of states): 2.0 min on 16 vCPUs (AMD EPYC).", "Together these used 2.9 vCPU-hours."]}}